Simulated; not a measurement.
{"film": "amorphous In–Ga–Zn oxide (In:Ga:Zn = 3:2:1)", "defect": "one H in an oxygen vacancy", "method": "Plane-wave PAW DFT in VASP 6.6.1, with the potentials In_d, Ga_d_GW, Zn, O and H, at 450 eV, in a periodic amorphous cell of about 72 metal atoms, made self-consistent at the one k-point (¼, ¼, ¼). Each run begins with a rough one in PBEsol, which in a charged cell gives a BRMIX warning, as it starts from neutral atoms. Every run is a single point at a structure that r²SCAN relaxed in our DFT code, in a cell that a learned potential had quenched. A defect's structure is a minimum from a search about one site. It needn't be the lowest there, nor its charge the stable one. The cell has one defect for about 100 O, and a uniform background cancels any charge. Its O are matched to the perfect film's by the least movement, which also names any vacant site, and a distance from the defect is from the nearest of that site and its H. r²SCAN and LAK are meta-GGAs, and HSE06 is a screened hybrid. A shift is a core electron's binding energy, as XPS sees it, less its element's mean in the perfect cell. An initial-state shift has no hole, and is that of the depth of r²SCAN's 1s level, for the metals too. A shift with the hole comes from the cost in total energy of taking an electron from one atom's O 1s, In 3d, Ga 2p or Zn 2p shell and out of the cell, while the valence electrons relax, without spin, and the atoms and the other core electrons are held. That cost less the 1s level's depth is set against its mean over eight O, or two atoms of that metal, drawn at random from the perfect cell, and the difference is added to the initial-state shift. A defect's cell is aligned with the perfect one on the levels of the half of the atoms that lie furthest from the defect. The atoms described are any hydroxyl's O, the nearest metal to any H on metal and, where electrons are trapped, the nearby metal or pair of metals whose spheres gain most s electrons in r²SCAN. Beside an H, those must also match the metals that hold the electrons in our DFT code. If that leaves no O or no metal, the most changed one is added, which is that within 4 Å whose 1s level the defect moves most, up or down. In, Ga and Zn count as bonded to O within 2.65, 2.35 and 2.5 Å, and to H within 2.45, 2.2 and 2.25, and H to O within 1.3.", "film's_making": "The film is modelled by 8 cubic, periodic and stoichiometric cells of 174 atoms, with no surface and no hydrogen of their own. A learned potential cooled each from a melt, at 10 K/ps from 1,900 to 700 K, at no pressure. r²SCAN relaxed the cells to zero pressure, though a cube keeps a shear stress of about 1 GPa, and aged them: it put a vacancy (neutral, and +2) or a proton at each O, or a hydride beside each metal atom, relaxed, undid that and relaxed again, and kept any form that was over 0.04 eV lower with no O–O or metal–metal bond. A wider search can still find lower ones. A sputtered or ALD film isn't made so, and its structure may differ.", "known_errors": "An initial-state shift can have the wrong sign beside a defect: in our first 450 or so defects, r²SCAN's hole added 0.4 to 1.0 eV at a hydroxyl, and took 0.3 to 1.0 eV from a metal with trapped electrons, 0.2 ± 0.1 from a hydride's metal and 0.1 ± 0.2 from an O beside a vacancy. Beside a charged defect that was alone, with no free carriers, the shifts would be roughly 0.2 eV higher for each positive charge and lower for each negative one, which can be 100% of them, and that isn't added. The few drawn atoms leave the zero of the shifts with a hole unsure by about 0.04 eV, or 8% of a shift of 0.5 eV. In five defects' cells, a cutoff of 600 eV or four k-points moved r²SCAN's shifts by at most 0.01 eV, or 2% of their mean size. Between gases, such shifts were within about 5% of those of PySCF with all electrons, though each metal had only two or three gases. No larger cell was tried, and no second code has repeated a film.", "lab_check": "Against hydroxyls' measured O 1s shifts in eight crystalline hydroxides and oxyhydroxides, r²SCAN's were 14% (0.16 eV) off on average, mostly too small, which passes our bar of 25%. LAK's and HSE06's were 12% off. In amorphous InGaZnO₄, ZnGa₂O₄ and ZnAl₂O₄, seven separations of O 1s from a metal's line, less the same in that metal's own oxide, were 92% (0.23 eV) off in r²SCAN, which misses that bar, though the sources themselves scatter by 0.1 to 0.3 eV. The shifts of metal–metal bonds in GaSe and InSe had the right sign and were 33% too small, but are too few for a test. No shift at a vacancy or a hydride was checked.", "series": "XPS shifts: single H atoms in oxygen vacancies in amorphous In–Ga–Zn oxide (In:Ga:Zn = 3:2:1)", "cell": {"name": "cell 3, site 129", "atoms_with_no_defect": "In36 Ga24 Zn12 O102", "side_Å": 12.99, "film's_density_g/cm³": 6.15}, "charge": "−1", "hydrogen_is": "H on metal", "metals_about_the_vacant_site_in_the_perfect_film": "InGaZn2", "atoms_within_4_Å_of_the_defect_or_described_below,_by_their_numbers_in_this_cell,_xyz_in_Å": "the vacant site: -0.45 0.08 0.60; H 173: 0.00 0.00 0.00; Ga 56: 0.79 -1.25 0.54; Zn 68: -0.26 1.51 -0.88; O 90: -0.56 -2.06 1.55; In 12: 0.50 1.28 2.45; O 152: -1.80 0.32 -1.73; O 128: 0.56 2.41 0.68; Zn 60: -2.99 -0.05 -0.32; O 166: 2.10 -0.28 1.72; O 91: -2.79 1.69 0.53; O 165: 1.95 -2.19 -0.46; O 101: -0.02 -0.41 3.52; O 130: -0.21 -2.19 -2.31; Ga 47: -1.55 -1.53 3.17; O 98: 0.46 1.77 -2.66; O 106: 2.99 1.30 -0.64; O 117: -1.31 2.33 2.91; Zn 70: -3.09 1.37 2.43; O 110: -2.97 -0.35 3.26; Ga 54: 3.63 0.30 0.76; O 132: -1.24 3.37 -1.28; In 28: -1.33 -0.92 -3.47; In 20: -1.07 3.82 1.38; In 23: -2.00 -3.20 -1.61", "about_this_form": ["A wider search in r²SCAN has since found a lower form at this site and charge.", "In r²SCAN this form's highest filled level lies over the conduction edge or within 0.3 eV of it, so in a larger cell the band may take its electrons.", "Its H is bonded as at charge +1, and metals nearby trap the two further electrons. Except in Ga-rich films with no In, such forms nearly always lie over their site's form at +1 in HSE06, even with the Fermi level at the conduction edge."], "atoms": [{"line": "O 1s of atom 128", "is": "the most changed O within 4 Å", "neighbours_(and_how_many_O_each_metal_has)": "Zn at 1.98 Å (4 O), In at 2.11 Å (5 O), In at 2.24 Å (5 O), In at 2.26 Å (5 O)", "from_the_defect_Å": 2.55, "in_the_perfect_film": "Zn at 2.03 Å (4 O), In at 2.13 Å (5 O), In at 2.16 Å (6 O), In at 2.21 Å (6 O)", "moved_from_there_Å": 0.19, "initial-state_shift_in_r²SCAN_eV": 0.38, "of_which_the_change_from_the_perfect_film_eV": 0.45, "shift_with_the_hole_eV": {"r²SCAN": 0.03, "LAK": 0.01, "HSE06": 0.06}}, {"line": "Ga 2p of atom 56", "is": "the nearest metal to an H on metal", "neighbours": "O at 1.80, 1.88 and 2.01 Å; H at 1.57 Å; nearest metal In at 3.18 Å", "from_the_defect_Å": 1.57, "in_the_perfect_film": "O at 1.81, 1.83, 1.87 and 1.99 Å; nearest metal In at 3.04 Å", "moved_from_there_Å": 0.19, "initial-state_shift_in_r²SCAN_eV": 0.52, "of_which_the_change_from_the_perfect_film_eV": 0.18, "shift_with_the_hole_eV": {"r²SCAN": 0.3, "LAK": 0.31, "HSE06": 0.31}}, {"line": "In 3d of atom 23", "is": "a metal with a share of the trapped electrons", "neighbours": "O at 2.15, 2.18 and 2.33 Å; nearest metal In at 3.02 Å", "from_the_defect_Å": 4.11, "in_the_perfect_film": "O at 2.10, 2.12, 2.20, 2.21, 2.24 and 2.29 Å; nearest metal Ga at 2.92 Å", "moved_from_there_Å": 1.61, "s_electrons_gained_in_r²SCAN": 0.3, "initial-state_shift_in_r²SCAN_eV": 0.27, "of_which_the_change_from_the_perfect_film_eV": 0.1, "shift_with_the_hole_eV": {"r²SCAN": -0.72, "LAK": -0.74, "HSE06": -0.83}}], "other_atoms_within_4_Å": {"columns": "the atom (and its neighbours), its distance from the defect in Å, its initial-state shift in r²SCAN, and the change in that from the perfect film, in eV", "rows": ["Zn 68 (4 O and 1 H, was 4 O) 1.77 0.43 0.06", "O 90 (InGa2) 2.35 0.26 0.16", "In 12 (5 O, was 6 O) 2.40 0.25 0.55", "O 152 (In2Zn2) 2.52 0.24 0.36", "Zn 60 (3 O, was 4 O) 2.70 0.65 0.75", "O 166 (In2Ga2) 2.73 0.94 0.19", "O 91 (GaZn2, was InGaZn2) 2.84 -0.59 -0.03", "O 165 (In2Ga) 2.97 -0.10 -0.18", "O 101 (In2Ga) 2.99 -0.17 0.31", "O 130 (In3) 3.19 -0.34 -0.28", "Ga 47 (5 O) 3.22 0.01 0.11", "O 98 (GaZn2) 3.23 -0.29 -0.30", "O 106 (In2Ga) 3.32 -0.06 0.00", "O 117 (In3Zn) 3.34 0.10 0.38", "Zn 70 (4 O, was 5 O) 3.46 0.06 0.12", "O 110 (Ga2Zn) 3.69 0.16 0.10", "Ga 54 (4 O) 3.72 0.32 0.05", "O 132 (In2Zn2, was In3Zn) 3.81 -0.28 -0.15", "In 28 (5 O) 3.83 0.19 0.08", "In 20 (5 O, was 6 O) 3.87 0.38 0.39"]}, "initial-state_shifts_in_r²SCAN_of_the_cell's_101_O": {"mean_change_from_the_perfect_film_of_the_13_within_4_Å_eV": 0.08, "greatest_eV": {"here": 0.94, "at_the_same_sites_in_the_perfect_film": 0.74}, "number_over_+0.8_eV": {"here": 1, "at_the_same_sites_in_the_perfect_film": 0}}, "rough_addition_to_the_shifts_beside_the_defect_if_it_were_alone,_with_no_background_or_free_carriers,_as_a_point_charge_in_the_film's_calculated_static_permittivity_eV": -0.19, "mean_seconds_for_one_hole_on_16_vCPUs,_with_the_last_two_starting_from_r²SCAN's_orbitals": {"the start in PBEsol": 233, "r²SCAN": 386, "LAK": 509, "HSE06": 2771}, "run_times": ["r²SCAN ground state, with core levels and field gradients, in VASP, 2 runs (174 atoms): 914 to 928 s each on 16 vCPUs (AMD EPYC).", "single points with a core hole in r²SCAN, then LAK, then HSE06, in VASP, 3 runs (174 atoms): 3,546 to 4,579 s each on 16 vCPUs (AMD EPYC).", "LAK ground state, with core levels and field gradients, in VASP (174 atoms): 1,011 s on 16 vCPUs (Intel Xeon).", "HSE06 ground state, with core levels and field gradients, in VASP (174 atoms): 4,154 s on 16 vCPUs (AMD EPYC)."]}